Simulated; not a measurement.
{"formula": "Np(SeO3)2", "space_group": "P2_1/c", "property": "relaxed structure and formation energy", "method": {"name": "r²SCAN+U (U = 1 eV on Np)", "program": "dft", "known_error": "On 18 oxides and halides of Np and Pu in our tests, each left out of the fit of its elements' energies, it missed measured formation enthalpies by 0.04 eV per atom on average, but, partly against estimated enthalpies, it put some halides 0.05 to 0.27 too low."}, "notes": ["The values with spin–orbit coupling rest on a further run, with no atom moved and the spins started along c. All the others leave it out.", "The hull is built from a list of measured and predicted phases of these elements, in the same method. Most of those were relaxed by a learned potential and then loosely by DFT, which in a few left the potential's cell as it was.", "The energies of the metals with a U, and of O₂, F₂ and Cl₂, each have a shift that is fitted to measured formation enthalpies.", "A label such as Se1 counts that element's sites, in the structure's order.", "The formation energy is relative to Np's fitted energy, trigonal Se and O₂'s fitted energy.", "The moments on neptunium are the spins alone, without the orbital moment, which opposes the spin and is usually as large or larger. The real moments on neptunium, and their order, may be quite different, or they may vanish.", "Neptunium has no stable isotope, so this crystal is radioactive.", "The formation energy isn't corrected for spin–orbit coupling.", "In our tests on NpO₂ and PuO₂, the gap in r²SCAN+U was 0.9 to 1.4 eV too narrow (against the measured gaps in McCleskey et al., J. Appl. Phys. 113, 013515, 2013).", "r²SCAN+U can choose the wrong magnetic order, or give one to a crystal that really has none."], "caution": "Some of these results are doubtful; see the notes after them.", "structure": {"cell": {"a": 7.033, "b": 10.753, "c": 8.668, "beta": 125.64}, "sites": [["Np", "4e", 0.2453, 0.0976, 0.4893], ["Se", "4e", 0.1943, 0.7165, 0.9317], ["Se", "4e", 0.2857, 0.073, 0.072], ["O", "4e", 0.0089, 0.6021, 0.9159], ["O", "4e", 0.0516, 0.743, 0.2019], ["O", "4e", 0.1517, 0.0847, 0.1831], ["O", "4e", 0.3875, 0.6057, 0.957], ["O", "4e", 0.4129, 0.2173, 0.1222], ["O", "4e", 0.4707, 0.016, 0.782]], "relaxed_in": "r²SCAN+U (U = 1 eV on Np)", "before_relaxation": {"source": "a measured one from the Crystallography Open Database", "space_group": "P2_1/c", "cell": {"a": 7.009, "b": 10.583, "c": 8.539, "beta": 124.78}, "sites": [["Np", "4e", 0.243, 0.0972, 0.4833], ["Se", "4e", 0.1942, 0.7159, 0.9297], ["Se", "4e", 0.2914, 0.0683, 0.0679], ["O", "4e", 0.0071, 0.6009, 0.9122], ["O", "4e", 0.0597, 0.7397, 0.202], ["O", "4e", 0.1639, 0.0926, 0.185], ["O", "4e", 0.3818, 0.6023, 0.951], ["O", "4e", 0.4097, 0.2118, 0.0955], ["O", "4e", 0.4683, 0.0196, 0.7845]]}}, "values": {"formation_energy_eV_per_atom": -1.832, "energy_above_hull_meV_per_atom": 0, "band_gap_eV": 2.09, "gap_is_direct": false, "least_direct_gap_eV": 2.15, "density_g_per_cm3": 6.12, "volume_Å3_per_atom": 14.8, "magnetic_order": "ferromagnetic", "kind_of_order_is_decided_in_this_method": false, "net_moment_μB_per_formula_unit": 3.0, "band_gap_with_spin_orbit_eV": 2.02, "dimensions_of_bonding": 3, "is_polar": false, "nearest_neighbours_Å": {"Se–O": 1.68, "Np–O": 2.24}, "neighbours": {"Np": "8 O at 2.24 to 2.56 Å", "Se1 and Se2": "3 O at 1.68 to 1.74 Å [SeO₃ trigonal pyramid]", "O1 and O4": "1 Se at 1.72 to 1.74 Å and 2 Np at 2.34 to 2.56 Å", "O2, O3, O5 and O6": "1 Se at 1.68 to 1.72 Å and 1 Np at 2.24 to 2.35 Å"}, "lowest_mixture_of_other_formulas": [{"formula": "Np3O4(SeO3)3", "space_group": "Pbca", "share_of_atoms": 0.704, "formation_energy_eV_per_atom": -2.22, "structure_is_from": "the Materials Project"}, {"formula": "SeO2", "space_group": "P4_2/mbc", "share_of_atoms": 0.278, "formation_energy_eV_per_atom": -0.803, "structure_is_from": "the Materials Project"}, {"formula": "Se", "share_of_atoms": 0.018}], "energy_above_that_mixture_meV_per_atom": -46}, "measured": ["Measured at an unlisted temperature: a = 7.009 Å, b = 10.583 Å, c = 8.539 Å and β = 124.78° (Diefenbach et al., Inorganic Chemistry, 2014; COD 4340084). The relaxed volume is 2.4% larger. In the measured cell, the relaxed fractional coordinates put every atom within 0.23 Å of its measured place.", "Measured: volume 14.45 Å³/atom (296 K, diffraction)."], "notes_on_the_results": {"notes": ["DFT reaches this structure both by itself and after a learned potential has taken the relaxation's first steps. No distortion of lower symmetry was looked for, except any that an order of spins or orbitals brings, so the crystal may be unstable against one.", "The lowest orders that were compared lie within 1 meV per magnetic atom of each other, so in this method the crystal would order only below about 10 K, if at all, unless other pairs of spins couple more strongly.", "Through its 8 O, Np shares edges with 2 Np and 1 Se, and corners with 6 Se. Through its 3 O, Se1 shares an edge with 1 Np, and corners with 3 Np. Through its 3 O, Se2 shares corners with 3 Np.", "Another structure of this formula, one built by analogy with a form of ThSe₂O₆, in space group Pna2_1, lies 11 meV per atom above the crystal.", "The relaxed crystal is itself among the listed phases, one from the Materials Project, and the Materials Project or the COD lists a sample in its space group.", "The magnetic order is undecided, since the lowest states are too close to rank with confidence.", "The gap depends on the order: in r²SCAN+U and on the same k-points, another state, with opposed spins and no net moment, has a gap that is 0.14 eV wider.", "Occupations of the f shells' natural orbitals, out of 1 for each spin, with U = 1 eV on Np: Np, majority 0.99 × 3, 0.13, 0.09, 0.07, 0.05 and minority 0.09, 0.07, 0.06, 0.05, 0.04, 0.03, 0.02. These 5f orbitals are found without spin–orbit coupling, which would mix them, so the real states are combinations of them.", "The electrons with a U may settle in several states, and this is the lowest that a search found in this cell.", "The band gap is indirect, from a point near k = (0.52, 0, −0.16) to Γ. Both edges of the gap belong to the majority spin. The least direct gap within one spin lies at a point near k = (0.41, 0, −0.75). Here k is in the reciprocal axes of the conventional cell."]}, "run_times": {"relaxation_and_ground_state": ["The learned potential PET-OMat, first guess at the structure, which DFT may not use (36 atoms): 14 s on 4 vCPUs (AMD EPYC).", "r²SCAN+U single point, 21 runs (spin-polarised): from 20 s (36 atoms, 12 k-points, light settings) to 13 min (36 atoms, 108 k-points) on 16 vCPUs (AMD EPYC), summing to 47 min.", "r²SCAN+U single point, 6 runs (36 atoms, 12 k-points, light settings): from 62 s to 98 s (spin-polarised) on 4 vCPUs (AMD EPYC), summing to 8.1 min.", "r²SCAN+U single point (72 atoms, 54 k-points, spin-polarised): 5.9 min on 32 vCPUs (AMD EPYC).", "r²SCAN+U search for the lowest filling of the orbitals, 3 runs (36 atoms, 6 k-points, spin-polarised, light settings): 95 s to 8.7 min each on 4 vCPUs (AMD EPYC), summing to 18 min.", "r²SCAN+U relaxation, 2 runs (36 atoms, spin-polarised): 7.2 min (12 k-points, 9 steps) and 12 min (20 k-points, 11 steps) on 16 vCPUs (AMD EPYC).", "r²SCAN+U single point with band energies, 4 runs (36 atoms, spin-polarised): from 62 s (12 k-points, bands at 22 k-points) to 4.2 min (108 k-points, bands at 71 k-points) on 16 vCPUs (AMD EPYC), summing to 12 min.", "r²SCAN+U+SOC single point with band energies (36 atoms, 12 k-points, bands at 22 k-points): 12 min on 16 vCPUs (AMD EPYC).", "Together these used 29 vCPU-hours."]}}